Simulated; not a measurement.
{"formula": "YAgSe2", "space_group": "P2_12_12_1", "property": "point defect", "of": {"defect": "Ag vacancy"}, "method": {"name": "r²SCAN supercell at one k-point, searched from several starting structures in PBEsol, corrected for its size, and set against HSE06's band edges", "program": "VASP 6.6.1, with our DFT code for the band edges and the permittivity, and pydefect 0.10.1 for the correction"}, "notes": ["Charges from +1 to −1 were calculated, in a supercell of 64 atoms whose images lie 10.9 Å apart. There, at one mean-value k-point, away from Γ, VASP relaxed eight defect structures with PBEsol, and then, with r²SCAN, the best at each charge that the defect held. A relaxation stops, often at its first step in the second functional, once it is predicted to gain under 4 meV more in the first or 8 meV in the second, and that gain is counted. One that runs out of steps may have up to 50 meV left. The size correction (after Kumagai and Oba) uses a static permittivity of 14.6 to 17.3 by axis.", "The remaining notes are on the crystal's structure and ground state.", "A real form can lie above another if it is made at high pressure or temperature. DFT can also misrank two forms, as r²SCAN puts rutile above anatase, and hcp Co above bcc.", "r²SCAN puts Cu's and Ag's filled d levels too high, so such a compound's gap is typically 0.6 to 1.1 eV too narrow, and can close."], "caution": "Some of these results are doubtful; see the notes after them.", "values": {"host_band_gap_eV": 2.06, "stable_charges": [0, -1], "transition_levels": [{"charges": "0/-1", "above_valence_band_eV": 0.03, "below_conduction_band_eV": 2.03, "kind": "shallow acceptor"}], "formation_energy_with_fermi_level_at_valence_band_top_eV": {"0": 0.7, "-1": 0.73}, "formation_energy_with_fermi_level_in_mid_gap_eV": -0.3, "growth_for_these_energies": {"favours_the_defect": "most", "chemical_potentials_from_elements_at_0_K_eV": {"Ag": -0.18}, "in_equilibrium_with": ["solid Y₂Se₃ from the Materials Project", "solid AgSe₂ (structure by analogy)"]}, "opposite_growth": {"chemical_potentials_from_elements_at_0_K_eV": {"Ag": 0.0}, "in_equilibrium_with": ["elemental Ag"], "adds_to_formation_energy_eV": 0.18}}, "structure": {"cell": {"a": 4.243, "b": 6.821, "c": 13.787}, "sites": [["Ag", "4a", 0.005, 0.2051, 0.3743], ["Y", "4a", 0.2302, 0.7055, 0.3725], ["Se", "4a", 0.2305, 0.5905, 0.7262], ["Se", "4a", 0.2349, 0.991, 0.5258]], "relaxed_in": "r²SCAN", "starting_structure": "a calculated one from the Materials Project"}, "ground_state": {"method": "r²SCAN", "program": "our DFT code", "energy_above_hull_meV_per_atom": 10, "magnetic_order": "none"}, "notes_on_the_results": {"notes": ["Aligned by the mean electrostatic potential, HSE06's valence-band top lies 0.33 eV below r²SCAN's, and its conduction-band bottom 0.16 eV above r²SCAN's, whose gap is 1.57 eV with the supercell's settings. Unless it is said below, a deep level stays put while those edges move, so its depth changes by that edge's shift.", "The level (0/−1) is shallow: no deeper state of its hole was found by a search that began in PBEsol, and a hydrogen-like model with a calculated band mass of 0.57 free-electron masses binds it by roughly 0.03 eV.", "At a charge of −1, its 4 nearest Se (at first 2.71 to 2.74 Å away) move by under 0.05 Å on average.", "With the Fermi level at the valence-band top, the formation energy is 1.59 eV at a charge of +1. By these runs that charge is never stable, and in a larger cell the defect may not keep it.", "With the Fermi level less than 1.33 eV below the conduction-band bottom its energy is below zero, so it would form until it had pushed the Fermi level back.", "The remaining notes are on the crystal's structure and ground state.", "The crystal lies 10 meV per atom above another structure of this formula, one built by analogy with a form of YAgTe₂, in space group P-42_1m."], "on_the_method": {"known_error": "This sort of defect wasn't checked systematically, but donors' levels deeper than 0.1 eV were 0.4 eV from measured ones on average, and anion vacancies' 0.6 eV; formation energies were 0.5 eV off for Schottky and Frenkel pairs, nearly all in halides, and a like calculation of neutral oxygen vacancies was 0.8 eV off."}}, "run_times": {"this_property": ["Our DFT code, r²SCAN single point (16 atoms, 24 k-points): 18 s on 4 vCPUs (AMD EPYC).", "Our DFT code, HSE06 single point with band energies (16 atoms, 24 k-points, bands at 2 k-points): 3.4 min on 16 vCPUs (AMD EPYC).", "Our DFT code, r²SCAN single point with band energies (16 atoms, 64 k-points, bands at 4 k-points): 32 s on 4 vCPUs (AMD EPYC).", "Our DFT code, r²SCAN DFPT Γ-point phonons, permittivity and Born charges with their ground state (16 atoms, 48 k-points, further k-points of its own for the field's response): 3.0 min on 16 vCPUs (AMD EPYC).", "pydefect, finite-size charge corrections, 9 runs: 2 to 3 s each on 4 vCPUs (AMD EPYC), summing to 23 s.", "Its runs, timed or not, include those on the perfect crystal, and any on an element, but not those behind its hull of competing phases."]}}